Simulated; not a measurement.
{"formula": "Tm2S3", "space_group": "Pnma", "property": "elastic stiffness", "method": {"name": "r²SCAN, from the stresses under strains of about 1% with the atoms relaxed, at 0 K", "program": "our DFT code", "known_error": "In our tests of r²SCAN on semiconductors and insulators without moments, the bulk modulus was typically 6% from the measured one (167 crystals), and the shear modulus 4%, mostly too high (57)."}, "notes": ["The constants are the independent ones, in Voigt's notation, with x along a and y in the plane of a and b.", "The first three moduli are a polycrystal's, as Hill's means of Reuss's and Voigt's bounds, and they give the sound speeds and the Debye temperature. The hydrostatic bulk modulus is a single crystal's, in the limit of zero pressure. The minimum conductivity is Cahill's estimate of what vibrations alone would carry in the same solid fully disordered, at high temperature, and isn't the crystal's.", "An elastically stable crystal can still have unstable vibrations.", "With 4f held in the core, any softening from those electrons' order or their response to a strain is left out. In our tests on 19 such crystals of trivalent lanthanides, eight of them elements, the bulk modulus was typically 4% from the measured one.", "The remaining notes are on the crystal's structure and ground state.", "A real form can lie above another if it is made at high pressure or temperature. DFT can also misrank two forms, as r²SCAN puts rutile above anatase, and hcp Co above bcc.", "Tm is calculated as trivalent, with its 4f electrons held in the core, so their moment and levels are left out. Its PAW file is pslibrary's, regenerated with an added f projector that was set by agreement with VASP.", "Tm's empty 4f level may really lie below the conduction band, and narrow the gap."], "caution": "The crystal's structure or ground state is in some doubt; see the notes after the results.", "values": {"bulk_modulus_GPa": 89.2, "shear_modulus_GPa": 48.5, "young_modulus_GPa": 123, "poisson_ratio": 0.27, "elastically_stable": true, "elastic_constants_GPa": {"C11": 167, "C12": 52.3, "C13": 69.5, "C22": 178, "C23": 53.2, "C33": 118, "C44": 58.7, "C55": 49.2, "C66": 44.8}, "density_g_per_cm3": 7.0, "hydrostatic_bulk_modulus_GPa": 88.1, "bulk_modulus_bounds_GPa": [88.1, 90.3], "shear_modulus_bounds_GPa": [47.3, 49.7], "universal_anisotropy_index": 0.28, "bulk_over_shear_modulus": 1.84, "young_moduli_along_x_y_z_GPa": [123, 150, 83.0], "linear_compressibilities_along_x_y_z_per_TPa": [2.72, 3.21, 5.43], "longitudinal_sound_speed_km_per_s": 4.69, "transverse_sound_speed_km_per_s": 2.63, "mean_sound_speed_km_per_s": 2.93, "debye_temperature_K": 318, "minimum_lattice_thermal_conductivity_W_per_m_K": 0.74}, "measured": ["Measured: density 6.83 g/cm³ (III, Sb2S3 type, single crystal, directly measured density)."], "structure": {"cell": {"a": 10.459, "b": 3.796, "c": 10.377}, "sites": [["Tm", "4c", 0.0106, 0.25, 0.1868], ["Tm", "4c", 0.1916, 0.25, 0.5038], ["S", "4c", 0.1185, 0.25, 0.9442], ["S", "4c", 0.2736, 0.25, 0.1937], ["S", "4c", 0.4537, 0.25, 0.8728]], "relaxed_in": "r²SCAN", "starting_structure": "a calculated one from the Materials Project"}, "ground_state": {"method": "r²SCAN", "program": "our DFT code", "energy_above_hull_meV_per_atom": 29, "magnetic_order_without_4f_moments": "none"}, "notes_on_the_results": {"notes": ["The remaining notes are on the crystal's structure and ground state.", "The crystal lies 29 meV per atom above another structure of this formula, a measured one (COD 1537163) in space group Ia-3.", "At its size, the gap in r²SCAN is typically 20 to 40% too narrow, by our tests, and can be under half the real one."]}, "run_times": {"this_property": ["Our DFT code, r²SCAN relaxation in a fixed cell for the elastic constants, 6 runs (20 atoms, 126 k-points): from 84 s to 1.8 min (both of those: 4 steps) on 4 vCPUs (AMD EPYC), summing to 9.4 min.", "Our DFT code, r²SCAN relaxation in a fixed cell for the elastic constants (20 atoms, 126 k-points, 1 step): 16 s on 16 vCPUs (Intel Xeon).", "Our DFT code, r²SCAN single point for the elastic constants (20 atoms, 126 k-points): 38 s on 4 vCPUs (Intel Xeon 6975P-C).", "Together these used 44 vCPU-minutes."]}}